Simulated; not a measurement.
{"formula": "Ba5Ga4Se10", "space_group": "Fmm2", "property": "Bader charges", "method": {"name": "r²SCAN+rVV10, with Bader's analysis of the density", "program": "our DFT code", "known_error": "In our tests on over 100 crystals, our DFT code's and VASP's mean charges of an element differed by 0.01 e in the median, and by about 0.3 e at most, in perchlorates, where our DFT code's match a calculation with all the electrons."}, "notes": ["Sites are numbered by element in the order of the structure's list, and are given only where an element's atoms differ by 0.05 e or more.", "A Bader charge is not an oxidation state: in a salt it's usually smaller, and in an alloy it also counts how the atoms share the space.", "Our own script averages the atoms' charges, and gives any maximum of the density on a bond between two like atoms of a non-metal or metalloid to those atoms.", "The remaining notes are on the crystal's structure and ground state.", "The gap in r²SCAN+rVV10 is typically 20 to 30% too narrow, by our tests."], "structure": {"cell": {"a": 12.485, "b": 14.039, "c": 12.271}, "sites": [["Ba", "4a", 0, 0, 0], ["Ba", "8b", 0.25, 0.25, 0.099], ["Ba", "8d", 0.1443, 0, 0.3519], ["Ga", "8c", 0, 0.2509, 0.3438], ["Ga", "8d", 0.098, 0, 0.716], ["Se", "8c", 0, 0.1472, 0.1922], ["Se", "8c", 0, 0.1534, 0.4996], ["Se", "8d", 0.2465, 0, 0.5972], ["Se", "16e", 0.1524, 0.1416, 0.8372]], "relaxed_in": "r²SCAN+rVV10", "starting_structure": "a calculated one from the Materials Project"}, "values": {"mean_charges_e": {"Ba": 1.47, "Ga": 0.9, "Se": -1.1}, "charges_of_unlike_sites_e": {"Ba1": 1.46, "Ba2": 1.53, "Ba3": 1.41, "Ga1": 1.07, "Ga2": 0.74, "Se1": -1.16, "Se2": -1.08, "Se3": -1.12, "Se4": -1.06}, "mean_basin_volumes_Å3": {"Ba": 27.0, "Ga": 15.1, "Se": 34.2}}, "ground_state": {"method": "r²SCAN+rVV10", "program": "our DFT code", "energy_above_hull_meV_per_atom": 2, "magnetic_order": "none"}, "run_times": {"this_property": ["Our DFT code, r²SCAN+rVV10 single point with Bader charges (19 atoms, 75 k-points): 34 s on 16 vCPUs (AMD EPYC)."]}}